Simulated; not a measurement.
{"formula": "Mg2RhZn", "space_group": "Cmcm", "property": "surface energy and work function", "of": {"face": "(0 0 1)", "terminations": ["Mg2Rh, with Zn at 1.22 Å beneath it as cut", "Zn, with Mg2Rh at 1.22 Å beneath it as cut"]}, "method": {"name": "r²SCAN on a slab", "program": "dft", "known_error": "In our r²SCAN tests, work functions were 0.2 eV too low on average and up to 0.7 (37 faces of 16 crystals), and five elements' mean surface energies within 21% of measurement; compounds' are untested."}, "notes": ["The surface stress is rough: in our test on one face of a metal, it went from 0.8 to 1.9 N/m with the mesh and the thickness.", "The cut breaks 14.7 Mg–Mg (2.98 to 3.19 Å), 14.7 Mg–Rh (2.85 Å), 14.7 Mg–Zn (3.01 to 3.03 Å), 3.7 Rh–Zn (2.50 Å) and 3.7 Zn–Zn (2.44 Å) bonds per nm², for the two new faces together.", "The slab's two sides differ, so its energy and stress are their means, and any pair of numbers is in the order of the terminations.", "The slab is bare and stoichiometric. A learned potential (PET-OMat) chose its cut and starting positions, from which r²SCAN relaxed it, with its middle held. A reconstruction may have been missed, and no other thickness was tried."], "caution": "Some of these results are doubtful; see the notes after them.", "values": {"mean_surface_energy_J_per_m2": 1.2, "work_function_eV": [3.93, 3.68], "mean_tensile_surface_stress_averaged_over_directions_N_per_m": 1.0, "outer_atoms_move_out_from_slab_middle_A": [{"Mg": -0.03, "Rh": -0.39}, {"Zn": 0.78}]}, "structure": {"cell": {"a": 8.041, "b": 6.764, "c": 4.872}, "sites": [["Mg", "8g", 0.1827, 0.3477, 0.25], ["Rh", "4c", 0, 0.6769, 0.25], ["Zn", "4a", 0, 0, 0]], "relaxed_in": "r²SCAN", "starting_structure": "a calculated one from the Open Quantum Materials Database", "slab": {"atoms": 24, "thickness_A": 14.6, "surface_cell": {"a": 5.25, "b": 5.25, "gamma": 99.9}}}, "ground_state": {"method": "r²SCAN", "program": "dft", "energy_above_hull_meV_per_atom": 0, "magnetic_order": "none"}, "notes_on_the_results": {"notes": ["Relaxing moves Zn atoms by up to 2.6 Å, so the values are of a face that has rearranged, and may no longer end as it was cut.", "Another cut of this face gives 1.2 J/m²."]}, "run_times": {"this_property": ["The learned potential PET-OMat, first guess at the structure, which DFT may not use (8 atoms): 7 s on 4 vCPUs (Intel Xeon).", "The learned potential PET-OMat, screening and relaxations of candidate slabs, 3 runs (at most 112 atoms): from 44 s (1 face) to 2.8 min (14 faces) on 16 vCPUs, summing to 5.1 min.", "r²SCAN relaxation in a fixed cell, 5 runs (cell with vacuum): from 20 s (24 atoms, 49 k-points, 4 steps) to 2.5 min (48 atoms, 32 k-points, 4 steps) on 16 vCPUs, summing to 5.0 min.", "r²SCAN single point, 10 runs: from 14 s (24 atoms, 96 k-points, cell with vacuum) to 76 s (48 atoms, 72 k-points, cell with vacuum) on 16 vCPUs, summing to 5.6 min.", "Together these used 4.2 vCPU-hours.", "These runs were for 5 cuts of its faces together."]}}